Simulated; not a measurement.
{"formula": "BaAgSeI", "space_group": "R-3m", "property": "band gap", "method": {"name": "HSE06, without phonons or spin–orbit coupling, but for the values that name the coupling", "program": "dft", "known_error": "In our tests on 80 compounds of Cu or Ag, HSE06 missed the measured gap by 0.35 eV on average, and was usually too narrow."}, "notes": ["The change that spin–orbit coupling makes to the gap is from HSE06 made self-consistent with it."], "structure": {"cell": {"a": 4.643, "c": 44.201}, "sites": [["Ag", "6c", 0, 0, 0.1882], ["Ba", "6c", 0, 0, 0.418], ["Se", "6c", 0, 0, 0.1266], ["I", "6c", 0, 0, 0.2954]], "relaxed_in": "r²SCAN+rVV10", "starting_structure": "a calculated one from the Alexandria database"}, "values": {"band_gap_eV": 2.42, "gap_type": "direct", "valence_top_at": "Γ", "conduction_bottom_at": "Γ", "least_direct_gap_eV": 2.42, "band_gap_with_spin_orbit_eV": 2.29, "least_direct_gap_with_spin_orbit_eV": 2.29}, "ground_state": {"method": "r²SCAN+rVV10", "program": "dft", "energy_above_hull_meV_per_atom": 81, "band_gap_eV": 1.85, "band_gap_with_spin_orbit_eV": 1.76, "magnetic_order": "none"}, "run_times": {"this_property": ["HSE06 single point with band energies (8 atoms, 49 k-points, bands at 3 k-points): 39 s on 16 vCPUs (Intel Xeon).", "HSE06 single point (8 atoms, 16 k-points): 9 s on 16 vCPUs (Intel Xeon).", "HSE06+SOC single point (8 atoms, 16 k-points): 24 s on 16 vCPUs (AMD EPYC).", "Together these used 19 vCPU-minutes."]}}